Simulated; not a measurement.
{"formula": "C14H12BrClN2O4", "space_group": "P2_1", "property": "effective masses", "method": {"name": "r²SCAN+rVV10 without spin–orbit coupling or phonons, as the bare bands' conductivity masses, averaged over each edge's carriers at 300 K", "program": "The DFT code and BoltzTraP2 26.3.1"}, "notes": ["A carrier's mass is the harmonic mean over directions.", "The distance to the next band is the least at one k-point, among the states within 0.1 eV of the edge.", "Values are capped at 50 mₑ. A heavier mass is only rough, and the interpolation's noise can make it far too light.", "Coordinates of k are in the reciprocal axes of the conventional cell.", "The remaining notes are on the crystal's structure and ground state.", "In a crystal of molecules, the gap in r²SCAN+rVV10 was typically 35 to 45% narrower than by G₀W₀ in our tests."], "values": {"electron_mass_mₑ": 13, "electron_masses_by_direction_mₑ": {"along b": 4.5, "along a": "over 50", "normal to the ab plane": "over 50"}, "electron_density_of_states_mass_mₑ": 12, "effective_density_of_conduction_states_at_300_K_per_cm3": 1.1e+21, "conduction_bottom_at": "near k = (0.42, 0.45, −0.39)", "distance_to_the_next_conduction_band_eV": 0.0, "hole_mass_mₑ": 7.4, "hole_masses_by_direction_mₑ": {"along b": 2.5, "along a": "over 50", "normal to the ab plane": "over 50"}, "hole_density_of_states_mass_mₑ": 11, "effective_density_of_valence_states_at_300_K_per_cm3": 9.2e+20, "valence_top_at": "near k = (0.5, 0.45, 0)", "distance_to_the_next_valence_band_eV": 0.0}, "structure": {"cell": {"a": 11.355, "b": 4.842, "c": 13.227, "beta": 92.01}, "sites": [["C", "2a", 0.0799, -0.0131, 0.4101], ["C", "2a", 0.1244, 0.2672, 0.1296], ["C", "2a", 0.1739, 0.0655, 0.0692], ["C", "2a", 0.1866, 0.1075, 0.5587], ["C", "2a", 0.1932, 0.4095, 0.2011], ["C", "2a", 0.2346, 0.1803, 0.7974], ["C", "2a", 0.27, 0.302, 0.607], ["C", "2a", 0.2894, 0.33, 0.7134], ["C", "2a", 0.2934, 0.0119, 0.0819], ["C", "2a", 0.3132, 0.3525, 0.2131], ["C", "2a", 0.3416, 0.5, 0.5677], ["C", "2a", 0.3636, 0.151, 0.1531], ["C", "2a", 0.3673, 0.6119, 0.4658], ["C", "2a", 0.3896, 0.514, 0.2872], ["H", "2a", -0.0079, 0.0007, 0.4401], ["H", "2a", 0.0314, 0.3147, 0.1203], ["H", "2a", 0.0781, 0.0555, 0.3319], ["H", "2a", 0.1137, 0.7765, 0.4174], ["H", "2a", 0.1206, 0.9542, 0.0133], ["H", "2a", 0.1536, 0.5686, 0.2467], ["H", "2a", 0.2244, 0.9614, 0.7815], ["H", "2a", 0.2844, 0.2146, 0.868], ["H", "2a", 0.3652, 0.2246, 0.4068], ["H", "2a", 0.3694, 0.7339, 0.282], ["H", "2a", 0.457, 0.1079, 0.1614], ["H", "2a", 0.4825, 0.4876, 0.2702], ["O", "2a", 0.1468, 0.9096, 0.6023], ["O", "2a", 0.1577, 0.1766, 0.4634], ["O", "2a", 0.3839, 0.8632, 0.4572], ["O", "2a", 0.3981, 0.6346, 0.6433], ["N", "2a", 0.3652, 0.5268, 0.7354], ["N", "2a", 0.3701, 0.4299, 0.3907], ["Br", "2a", 0.3654, 0.7486, 0.9972], ["Cl", "2a", 0.0886, 0.3163, 0.8153]], "relaxed_in": "r²SCAN+rVV10", "starting_structure": "a measured one from the Crystallography Open Database"}, "ground_state": {"method": "r²SCAN+rVV10", "program": "dft", "energy_above_hull_meV_per_atom": 329, "magnetic_order": "none"}, "notes_on_the_results": {"notes": ["Electrons, whose edge lies at a point near k = (0.42, 0.45, −0.39): 4.48 mₑ along b, 71 along a and 730 normal to the ab plane, with a harmonic mean of 12.6. Their density-of-states mass, with all bands and valleys, is 12.2 mₑ. At the edge's own wavevector, the next band lies 0.03 eV higher. Among the states within 0.1 eV of the edge, that vertical distance falls to zero.", "The valence band comes within 0.02 eV of its top at a point near k = (0.42, 0.45, −0.39) too.", "Holes, whose edge lies at a point near k = (0.5, 0.45, 0): 2.49 mₑ along b, over 310 along a and over 310 normal to the ab plane, with a harmonic mean of 7.41. Their band comes within 0.02 eV of that edge at a point near k = (0.42, 0.45, −0.39), where the gap counts as direct. Their density-of-states mass, with all bands and valleys, is 11.0 mₑ. At the edge's own wavevector, the next band lies 0.02 eV lower. Among the states within 0.1 eV of the edge, that vertical distance falls to zero."], "on_the_method": {"known_error": "We have no test on crystals of molecules or on bands as narrow as its electrons' and holes', whose masses depend strongly on the functional, and whose real carriers often hop as small polarons."}}, "run_times": {"this_property": ["r²SCAN+rVV10 single point with band energies, 6 runs (68 atoms, 12 k-points): from 10 s (bands at 2 k-points) to 4.2 min (bands at 320 k-points) on 16 vCPUs, summing to 9.2 min.", "BoltzTraP2, band interpolation and Boltzmann transport (68 atoms, 4 bands, 188 irreducible k-points): 3 s on 4 vCPUs (AMD EPYC).", "Together these used 2.5 vCPU-hours."]}}